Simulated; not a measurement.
{"material": "amorphous Zr₀.₇Si₀.₃O₁.₇₁N₀.₁₉ on GaN", "family": "amorphous insulators on GaN and silicon carbide", "design": {"channel": "GaN", "host": "Zr", "guest": "Si", "share": 0.3, "nitrogen": 0.1}, "what": "one periodic stack of amorphous Zr₀.₇Si₀.₃O₁.₇₁N₀.₁₉ and GaN(0001), with two interfaces", "formula": "Ga120Zr26H18N128O71Si11", "method": "Quenched from the melt with the learned potential PET-MAD, and partly relaxed in r²SCAN with the channel's inner planes held. The barriers use this stack's line-up, HSE06 edges for the channel, and dielectric-dependent PBE0 edges for the vibrating glass. The channel is two mirrored halves, whose backs are capped with hydrogen and face each other across a gap.", "check_against_measurements": {"summary": "Barriers for holes were compared with 18 photoemission values from three groups, mostly of simple oxides on GaN. A change of insulator within one group's values was 0.63 eV off, against 1.03 eV for predicting no change, but among the metal oxides alone it was hardly better than predicting no change. Barriers for electrons failed the same check (1.6 eV off, no better than no change), and oxynitrides, the interface's own dipole and the other properties are unchecked.", "properties": {"barrier for holes": {"bar": "missed, with an error in a change of 0.63 eV, where 0.5 was allowed and predicting no change gives 1.03", "least_change_taken_as_resolved": "0.65 eV"}}, "failed": {"barrier for electrons": "an error in a change of 1.63 eV, against a bar of 0.50 and 1.60 for predicting no change"}}, "known_limit": "Against 12 measured cases on GaN and SiC, ten of this method's conduction edges were within about 0.8 eV, as often high as low. MgO's was about 3 eV too low, and that of an oxide of Al and Ti 1.5 eV too high. So a change in the barrier for electrons between insulators was no better than predicting none.", "caveats": ["By our own rule, a cell is partly crystallised if its cations' strongest Bragg peak is over half a perfect crystal's. Glassy ones have 0.15 to 0.4 of it, and some lie between.", "The hybrid's gaps of these glasses can miss those of real films by about 2 eV either way. Silica's is 9.9 eV against a measured 8.9 (Afanas'ev and Stesmans, 2000), and MgO's barriers on GaN are 2.3 eV for holes and 0.1 for electrons, against a measured 1.2 and 2.8 (Supardan and colleagues, 2019)."], "against_photoemission": "This very pair wasn't compared. In the check's ZrO₂ on GaN, the insulator's conduction edge over the channel's valence edge is 0.32 eV below one group's measured value, and the barrier for holes is 0.75 eV above one group's measured value. Nitrogen moves the valence edge, and this design may miss by another amount.", "quench_ps": 13.8, "partly_crystallised": false, "strongest_bragg_peak_of_the_cations": 0.253, "barriers_ev": {"electrons": 2.479, "holes": 0.05}, "r2scan_gap_at_one_k_point_ev": 1.313, "largest_force_left_ev_angstrom": 0.103, "structure_from_learned_potential": {"lattice_angstrom": [[9.567, 5.524, 0.0], [-9.567, 5.524, 0.0], [0.0, 0.0, 44.74]], "sites_fractional": [["Ga", 0.9997, 0.4983, 0.625], ["Ga", 0.1599, 0.8293, 0.6245], ["Ga", 0.999, 0.0017, 0.6273], ["Ga", 0.1652, 0.3326, 0.625], ["Ga", 0.3346, 0.667, 0.6268], ["Ga", 0.3326, 0.1642, 0.6258], ["Ga", 0.4952, 0.4931, 0.6281], ["Ga", 0.6659, 0.829, 0.6285], ["Ga", 0.4901, 0.9936, 0.6266], ["Ga", 0.6624, 0.3307, 0.6255], ["Ga", 0.8292, 0.6649, 0.6277], ["Ga", 0.8325, 0.1638, 0.6243], ["N", 0.1681, 0.6666, 0.612], ["N", 0.3283, 0.9962, 0.6113], ["N", 0.1674, 0.1665, 0.6124], ["N", 0.3321, 0.4995, 0.6129], ["N", 0.5009, 0.8328, 0.6134], ["N", 0.4972, 0.3298, 0.6116], ["N", 0.6615, 0.6616, 0.6135], ["N", 0.8295, 0.995, 0.6125], ["N", 0.6613, 0.1602, 0.6133], ["N", 0.8312, 0.4986, 0.6129], ["N", 0.9943, 0.8329, 0.6127], ["N", 0.9979, 0.3318, 0.611], ["Ga", 0.1676, 0.6668, 0.5685], ["Ga", 0.333, 0.9999, 0.5683], ["Ga", 0.1669, 0.1663, 0.5688], ["Ga", 0.3337, 0.5001, 0.5691], ["Ga", 0.5008, 0.8333, 0.5693], ["Ga", 0.4994, 0.333, 0.5686], ["Ga", 0.6659, 0.666, 0.5697], ["Ga", 0.8325, 0.9984, 0.569], ["Ga", 0.6657, 0.1656, 0.569], ["Ga", 0.8329, 0.5003, 0.569], ["Ga", 0.9986, 0.8334, 0.569], ["Ga", 0.0, 0.3333, 0.568], ["N", 0.0, 0.5, 0.5548], ["N", 0.1667, 0.8333, 0.5548], ["N", 0.0, 0.0, 0.5548], ["N", 0.1667, 0.3333, 0.5548], ["N", 0.3333, 0.6667, 0.5548], ["N", 0.3333, 0.1667, 0.5548], ["N", 0.5, 0.5, 0.5548], ["N", 0.6667, 0.8333, 0.5548], ["N", 0.5, 0.0, 0.5548], ["N", 0.6667, 0.3333, 0.5548], ["N", 0.8333, 0.6667, 0.5548], ["N", 0.8333, 0.1667, 0.5548], ["Ga", 0.0, 0.5, 0.511], ["Ga", 0.1667, 0.8333, 0.511], ["Ga", 0.0, 0.0, 0.511], ["Ga", 0.1667, 0.3333, 0.511], ["Ga", 0.3333, 0.6667, 0.511], ["Ga", 0.3333, 0.1667, 0.511], ["Ga", 0.5, 0.5, 0.511], ["Ga", 0.6667, 0.8333, 0.511], ["Ga", 0.5, 0.0, 0.511], ["Ga", 0.6667, 0.3333, 0.511], ["Ga", 0.8333, 0.6667, 0.511], ["Ga", 0.8333, 0.1667, 0.511], ["N", 0.1667, 0.6667, 0.4967], ["N", 0.3333, 1.0, 0.4967], ["N", 0.1667, 0.1667, 0.4967], ["N", 0.3333, 0.5, 0.4967], ["N", 0.5, 0.8333, 0.4967], ["N", 0.5, 0.3333, 0.4967], ["N", 0.6667, 0.6667, 0.4967], ["N", 0.8333, 1.0, 0.4967], ["N", 0.6667, 0.1667, 0.4967], ["N", 0.8333, 0.5, 0.4967], ["N", 0.0, 0.8333, 0.4967], ["N", 1.0, 0.3333, 0.4967], ["Ga", 0.1667, 0.6667, 0.453], ["Ga", 0.3333, 1.0, 0.453], ["Ga", 0.1667, 0.1667, 0.453], ["Ga", 0.3333, 0.5, 0.453], ["Ga", 0.5, 0.8333, 0.453], ["Ga", 0.5, 0.3333, 0.453], ["Ga", 0.6667, 0.6667, 0.453], ["Ga", 0.8333, 1.0, 0.453], ["Ga", 0.6667, 0.1667, 0.453], ["Ga", 0.8333, 0.5, 0.453], ["Ga", 0.0, 0.8333, 0.453], ["Ga", 1.0, 0.3333, 0.453], ["N", 0.0, 0.5, 0.4387], ["N", 0.1667, 0.8333, 0.4387], ["N", 0.0, 0.0, 0.4387], ["N", 0.1667, 0.3333, 0.4387], ["N", 0.3333, 0.6667, 0.4387], ["N", 0.3333, 0.1667, 0.4387], ["N", 0.5, 0.5, 0.4387], ["N", 0.6667, 0.8333, 0.4387], ["N", 0.5, 0.0, 0.4387], ["N", 0.6667, 0.3333, 0.4387], ["N", 0.8333, 0.6667, 0.4387], ["N", 0.8333, 0.1667, 0.4387], ["Ga", 0.0, 0.5, 0.3949], ["Ga", 0.1667, 0.8333, 0.3949], ["Ga", 0.0, 0.0, 0.3949], ["Ga", 0.1667, 0.3333, 0.3949], ["Ga", 0.3333, 0.6667, 0.3949], ["Ga", 0.3333, 0.1667, 0.3949], ["Ga", 0.5, 0.5, 0.3949], ["Ga", 0.6667, 0.8333, 0.3949], ["Ga", 0.5, 0.0, 0.3949], ["Ga", 0.6667, 0.3333, 0.3949], ["Ga", 0.8333, 0.6667, 0.3949], ["Ga", 0.8333, 0.1667, 0.3949], ["N", 0.1667, 0.6667, 0.3806], ["N", 0.3333, 1.0, 0.3806], ["N", 0.1667, 0.1667, 0.3806], ["N", 0.3333, 0.5, 0.3806], ["N", 0.5, 0.8333, 0.3806], ["N", 0.5, 0.3333, 0.3806], ["N", 0.6667, 0.6667, 0.3806], ["N", 0.8333, 1.0, 0.3806], ["N", 0.6667, 0.1667, 0.3806], ["N", 0.8333, 0.5, 0.3806], ["N", 0.0, 0.8333, 0.3806], ["N", 1.0, 0.3333, 0.3806], ["H", 0.3333, 1.0, 0.3578], ["H", 0.1667, 0.1667, 0.3578], ["H", 0.3333, 0.5, 0.3578], ["H", 0.5, 0.8333, 0.3578], ["H", 0.6667, 0.6667, 0.3578], ["H", 0.6667, 0.1667, 0.3578], ["H", 0.8333, 0.5, 0.3578], ["H", 0.0, 0.8333, 0.3578], ["H", 1.0, 0.3333, 0.3578], ["Ga", 0.0012, 0.5047, 0.007], ["Ga", 0.1808, 0.8592, 0.9964], ["Ga", 0.0056, 0.0109, 0.993], ["Ga", 0.1695, 0.3369, 0.9971], ["Ga", 0.3297, 0.6719, 0.0016], ["Ga", 0.3233, 0.1448, 0.9973], ["Ga", 0.4956, 0.4964, 0.9997], ["Ga", 0.6674, 0.8332, 0.0016], ["Ga", 0.5074, 0.0036, 0.003], ["Ga", 0.6605, 0.3314, 0.0004], ["Ga", 0.8348, 0.6728, 0.9994], ["Ga", 0.8366, 0.1699, 0.0049], ["N", 0.163, 0.6773, 0.0139], ["N", 0.3453, 0.0004, 0.0179], ["N", 0.1682, 0.1711, 0.0125], ["N", 0.3316, 0.504, 0.0136], ["N", 0.5029, 0.8338, 0.0153], ["N", 0.4906, 0.3257, 0.0127], ["N", 0.6661, 0.6645, 0.0146], ["N", 0.8358, 0.0, 0.0136], ["N", 0.6709, 0.1727, 0.0167], ["N", 0.8305, 0.502, 0.0128], ["N", 0.0012, 0.8405, 0.0112], ["N", 0.0068, 0.3397, 0.0149], ["Ga", 0.1681, 0.671, 0.0584], ["Ga", 0.3343, 0.0003, 0.0595], ["Ga", 0.1668, 0.1668, 0.0564], ["Ga", 0.3327, 0.4997, 0.0576], ["Ga", 0.5007, 0.8338, 0.0587], ["Ga", 0.4969, 0.3307, 0.0571], ["Ga", 0.6663, 0.6659, 0.0581], ["Ga", 0.8349, 0.9987, 0.0577], ["Ga", 0.666, 0.1671, 0.0594], ["Ga", 0.8311, 0.5003, 0.0585], ["Ga", 0.0012, 0.8358, 0.0561], ["Ga", 0.0024, 0.3335, 0.0591], ["N", 0.0, 0.5, 0.0724], ["N", 0.1667, 0.8333, 0.0724], ["N", 0.0, 0.0, 0.0724], ["N", 0.1667, 0.3333, 0.0724], ["N", 0.3333, 0.6667, 0.0724], ["N", 0.3333, 0.1667, 0.0724], ["N", 0.5, 0.5, 0.0724], ["N", 0.6667, 0.8333, 0.0724], ["N", 0.5, 0.0, 0.0724], ["N", 0.6667, 0.3333, 0.0724], ["N", 0.8333, 0.6667, 0.0724], ["N", 0.8333, 0.1667, 0.0724], ["Ga", 0.0, 0.5, 0.1161], ["Ga", 0.1667, 0.8333, 0.1161], ["Ga", 0.0, 0.0, 0.1161], ["Ga", 0.1667, 0.3333, 0.1161], ["Ga", 0.3333, 0.6667, 0.1161], ["Ga", 0.3333, 0.1667, 0.1161], ["Ga", 0.5, 0.5, 0.1161], ["Ga", 0.6667, 0.8333, 0.1161], ["Ga", 0.5, 0.0, 0.1161], ["Ga", 0.6667, 0.3333, 0.1161], ["Ga", 0.8333, 0.6667, 0.1161], ["Ga", 0.8333, 0.1667, 0.1161], ["N", 0.1667, 0.6667, 0.1304], ["N", 0.3333, 1.0, 0.1304], ["N", 0.1667, 0.1667, 0.1304], ["N", 0.3333, 0.5, 0.1304], ["N", 0.5, 0.8333, 0.1304], ["N", 0.5, 0.3333, 0.1304], ["N", 0.6667, 0.6667, 0.1304], ["N", 0.8333, 1.0, 0.1304], ["N", 0.6667, 0.1667, 0.1304], ["N", 0.8333, 0.5, 0.1304], ["N", 0.0, 0.8333, 0.1304], ["N", 1.0, 0.3333, 0.1304], ["Ga", 0.1667, 0.6667, 0.1742], ["Ga", 0.3333, 1.0, 0.1742], ["Ga", 0.1667, 0.1667, 0.1742], ["Ga", 0.3333, 0.5, 0.1742], ["Ga", 0.5, 0.8333, 0.1742], ["Ga", 0.5, 0.3333, 0.1742], ["Ga", 0.6667, 0.6667, 0.1742], ["Ga", 0.8333, 1.0, 0.1742], ["Ga", 0.6667, 0.1667, 0.1742], ["Ga", 0.8333, 0.5, 0.1742], ["Ga", 0.0, 0.8333, 0.1742], ["Ga", 1.0, 0.3333, 0.1742], ["N", 0.0, 0.5, 0.1885], ["N", 0.1667, 0.8333, 0.1885], ["N", 0.0, 0.0, 0.1885], ["N", 0.1667, 0.3333, 0.1885], ["N", 0.3333, 0.6667, 0.1885], ["N", 0.3333, 0.1667, 0.1885], ["N", 0.5, 0.5, 0.1885], ["N", 0.6667, 0.8333, 0.1885], ["N", 0.5, 0.0, 0.1885], ["N", 0.6667, 0.3333, 0.1885], ["N", 0.8333, 0.6667, 0.1885], ["N", 0.8333, 0.1667, 0.1885], ["Ga", 0.0, 0.5, 0.2322], ["Ga", 0.1667, 0.8333, 0.2322], ["Ga", 0.0, 0.0, 0.2322], ["Ga", 0.1667, 0.3333, 0.2322], ["Ga", 0.3333, 0.6667, 0.2322], ["Ga", 0.3333, 0.1667, 0.2322], ["Ga", 0.5, 0.5, 0.2322], ["Ga", 0.6667, 0.8333, 0.2322], ["Ga", 0.5, 0.0, 0.2322], ["Ga", 0.6667, 0.3333, 0.2322], ["Ga", 0.8333, 0.6667, 0.2322], ["Ga", 0.8333, 0.1667, 0.2322], ["N", 0.1667, 0.6667, 0.2465], ["N", 0.3333, 1.0, 0.2465], ["N", 0.1667, 0.1667, 0.2465], ["N", 0.3333, 0.5, 0.2465], ["N", 0.5, 0.8333, 0.2465], ["N", 0.5, 0.3333, 0.2465], ["N", 0.6667, 0.6667, 0.2465], ["N", 0.8333, 1.0, 0.2465], ["N", 0.6667, 0.1667, 0.2465], ["N", 0.8333, 0.5, 0.2465], ["N", 0.0, 0.8333, 0.2465], ["N", 1.0, 0.3333, 0.2465], ["H", 0.3333, 1.0, 0.2693], ["H", 0.1667, 0.1667, 0.2693], ["H", 0.3333, 0.5, 0.2693], ["H", 0.5, 0.8333, 0.2693], ["H", 0.6667, 0.6667, 0.2693], ["H", 0.6667, 0.1667, 0.2693], ["H", 0.8333, 0.5, 0.2693], ["H", 0.0, 0.8333, 0.2693], ["H", 1.0, 0.3333, 0.2693], ["O", 0.158, 0.661, 0.7132], ["N", 0.2172, 0.5241, 0.8435], ["O", 0.9935, 0.3341, 0.8092], ["O", 0.4276, 0.9488, 0.6677], ["O", 0.434, 0.9156, 0.9059], ["N", 0.0023, 0.2965, 0.8881], ["Zr", 0.5696, 0.0569, 0.7537], ["Zr", 0.7743, 0.2742, 0.874], ["O", 0.1958, 0.7194, 0.7912], ["Zr", 0.1856, 0.5215, 0.6927], ["O", 0.4, 0.0504, 0.7704], ["N", 0.239, 0.0017, 0.9656], ["Zr", 0.1529, 0.0349, 0.9281], ["O", 0.7921, 0.095, 0.7575], ["N", 0.5079, 0.5134, 0.9576], ["N", 0.4089, 0.6353, 0.9106], ["O", 0.7244, 0.5334, 0.7875], ["Zr", 0.9321, 0.1677, 0.9269], ["O", 0.6187, 0.5499, 0.8333], ["Zr", 0.0952, 0.5173, 0.8818], ["O", 0.6423, 0.3034, 0.6663], ["O", 0.7273, 0.3182, 0.8284], ["O", 0.7161, 0.2708, 0.7691], ["Si", 0.6306, 0.6008, 0.7991], ["O", 0.2905, 0.2235, 0.783], ["Zr", 0.404, 0.6428, 0.7609], ["O", 0.674, 0.6736, 0.91], ["Zr", 0.2355, 0.0375, 0.7542], ["O", 0.6561, 0.8143, 0.67], ["O", 0.8394, 0.0152, 0.8982], ["Si", 0.4279, 0.9877, 0.8755], ["O", 0.9316, 0.4684, 0.858], ["O", 0.3334, 0.2415, 0.9167], ["O", 0.0983, 0.0672, 0.8823], ["O", 0.452, 0.9066, 0.8474], ["O", 0.9215, 0.9018, 0.8451], ["O", 0.6048, 0.0144, 0.7967], ["O", 0.5502, 0.1523, 0.8753], ["O", 0.3032, 0.2346, 0.7258], ["Zr", 0.463, 0.2814, 0.8794], ["Zr", 0.7933, 0.2012, 0.8031], ["Si", 0.5336, 0.6382, 0.887], ["O", 0.5842, 0.2332, 0.7219], ["O", 0.6536, 0.3002, 0.9595], ["O", 0.8871, 0.6775, 0.8692], ["Zr", 0.0771, 0.8761, 0.8647], ["O", 0.755, 0.1099, 0.8496], ["Si", 0.6828, 0.1774, 0.9502], ["O", 0.2343, 0.445, 0.785], ["O", 0.5078, 0.5527, 0.775], ["O", 0.004, 0.0481, 0.6668], ["O", 0.9555, 0.5579, 0.7662], ["O", 0.6236, 0.4926, 0.7205], ["Zr", 0.4789, 0.3224, 0.6986], ["Zr", 0.9442, 0.9121, 0.7997], ["O", 0.471, 0.4438, 0.6673], ["O", 0.136, 0.3285, 0.6666], ["Zr", 0.6339, 0.8888, 0.8256], ["Zr", 0.9477, 0.0939, 0.861], ["O", 0.3149, 0.7209, 0.9632], ["Si", 0.9003, 0.0592, 0.7404], ["O", 0.7218, 0.7742, 0.798], ["O", 0.1569, 0.0137, 0.8192], ["O", 0.0234, 0.5184, 0.6655], ["O", 0.8604, 0.1842, 0.6661], ["O", 0.5376, 0.6875, 0.7209], ["O", 0.7333, 0.1817, 0.9164], ["Si", 0.2537, 0.184, 0.8182], ["O", 0.9825, 0.542, 0.9173], ["Zr", 0.8709, 0.6287, 0.9113], ["O", 0.3383, 0.13, 0.6669], ["Zr", 0.7572, 0.4528, 0.7495], ["O", 0.4604, 0.4673, 0.8842], ["N", 0.0034, 0.2053, 0.7175], ["O", 0.962, 0.7122, 0.8138], ["O", 0.1546, 0.2509, 0.8291], ["N", 0.0074, 0.0563, 0.9518], ["O", 0.8363, 0.6742, 0.6689], ["Si", 0.1557, 0.3974, 0.8178], ["O", 0.832, 0.2, 0.9645], ["O", 0.0376, 0.8301, 0.9114], ["O", 0.639, 0.039, 0.7079], ["O", 0.8744, 0.6823, 0.726], ["O", 0.5855, 0.7517, 0.8609], ["Zr", 0.3435, 0.4303, 0.929], ["O", 0.39, 0.2498, 0.8387], ["Zr", 0.467, 0.8126, 0.9363], ["Zr", 0.7898, 0.5238, 0.8364], ["O", 0.1659, 0.7345, 0.8622], ["O", 0.8642, 0.4359, 0.7118], ["O", 0.8199, 0.907, 0.7234], ["O", 0.3482, 0.6641, 0.669], ["O", 0.2946, 0.0121, 0.8765], ["Zr", 0.7257, 0.7119, 0.7055], ["O", 0.854, 0.0336, 0.8133], ["O", 0.0678, 0.8463, 0.7674], ["O", 0.5615, 0.0212, 0.9615], ["O", 0.7979, 0.666, 0.9567], ["N", 0.0323, 0.0731, 0.7638], ["Zr", 0.5147, 0.8349, 0.6978], ["O", 0.1724, 0.3592, 0.9551], ["O", 0.452, 0.839, 0.7416], ["O", 0.6887, 0.4167, 0.8827], ["O", 0.2662, 0.4837, 0.7293], ["O", 0.6427, 0.8001, 0.9585], ["Si", 0.6515, 0.6623, 0.9467], ["Zr", 0.2878, 0.7235, 0.8294], ["Zr", 0.9859, 0.6479, 0.6963], ["O", 0.2781, 0.9736, 0.7149], ["Si", 0.2983, 0.974, 0.6799], ["O", 0.1528, 0.8424, 0.6662], ["Zr", 0.1852, 0.2878, 0.7517], ["Si", 0.0445, 0.7017, 0.7837], ["O", 0.4551, 0.739, 0.8027], ["Zr", 0.7406, 0.2452, 0.6949], ["Si", 0.0022, 0.1814, 0.6807]]}, "structure_after_r2scan": {"lattice_angstrom": [[9.567, 5.524, 0.0], [-9.567, 5.524, 0.0], [0.0, 0.0, 44.74]], "sites_fractional": [["Ga", 0.9994, 0.4982, 0.6255], ["Ga", 0.1598, 0.8297, 0.6251], ["Ga", 0.999, 0.002, 0.6278], ["Ga", 0.1649, 0.3325, 0.6255], ["Ga", 0.3345, 0.6671, 0.6276], ["Ga", 0.3327, 0.1641, 0.6262], ["Ga", 0.4958, 0.4935, 0.6286], ["Ga", 0.6657, 0.8291, 0.6292], ["Ga", 0.4902, 0.9934, 0.6269], ["Ga", 0.6625, 0.3308, 0.6261], ["Ga", 0.8289, 0.6652, 0.6282], ["Ga", 0.8325, 0.1639, 0.6249], ["N", 0.1682, 0.667, 0.6124], ["N", 0.3283, 0.9962, 0.6115], ["N", 0.1677, 0.1669, 0.6126], ["N", 0.3321, 0.4996, 0.6133], ["N", 0.5007, 0.8325, 0.6136], ["N", 0.4972, 0.3296, 0.6119], ["N", 0.6616, 0.662, 0.6137], ["N", 0.8294, 0.9953, 0.6128], ["N", 0.6615, 0.1604, 0.6135], ["N", 0.8311, 0.4989, 0.6131], ["N", 0.9944, 0.8333, 0.6129], ["N", 0.9978, 0.3316, 0.6112], ["Ga", 0.1677, 0.667, 0.5689], ["Ga", 0.333, 0.9998, 0.5685], ["Ga", 0.1669, 0.1665, 0.5691], ["Ga", 0.3338, 0.5002, 0.5695], ["Ga", 0.5007, 0.8333, 0.5696], ["Ga", 0.4994, 0.3332, 0.5689], ["Ga", 0.6659, 0.666, 0.5699], ["Ga", 0.8325, 0.9984, 0.5693], ["Ga", 0.6656, 0.1656, 0.5693], ["Ga", 0.833, 0.5004, 0.5693], ["Ga", 0.9987, 0.8335, 0.5693], ["Ga", 0.0, 0.3334, 0.5683], ["N", 0.0, 0.5, 0.5548], ["N", 0.1667, 0.8333, 0.5548], ["N", 0.0, 0.0, 0.5548], ["N", 0.1667, 0.3333, 0.5548], ["N", 0.3333, 0.6667, 0.5548], ["N", 0.3333, 0.1667, 0.5548], ["N", 0.5, 0.5, 0.5548], ["N", 0.6667, 0.8333, 0.5548], ["N", 0.5, 0.0, 0.5548], ["N", 0.6667, 0.3333, 0.5548], ["N", 0.8333, 0.6667, 0.5548], ["N", 0.8333, 0.1667, 0.5548], ["Ga", 0.0, 0.5, 0.511], ["Ga", 0.1667, 0.8333, 0.511], ["Ga", 0.0, 0.0, 0.511], ["Ga", 0.1667, 0.3333, 0.511], ["Ga", 0.3333, 0.6667, 0.511], ["Ga", 0.3333, 0.1667, 0.511], ["Ga", 0.5, 0.5, 0.511], ["Ga", 0.6667, 0.8333, 0.511], ["Ga", 0.5, 0.0, 0.511], ["Ga", 0.6667, 0.3333, 0.511], ["Ga", 0.8333, 0.6667, 0.511], ["Ga", 0.8333, 0.1667, 0.511], ["N", 0.1667, 0.6667, 0.4967], ["N", 0.3333, 1.0, 0.4967], ["N", 0.1667, 0.1667, 0.4967], ["N", 0.3333, 0.5, 0.4967], ["N", 0.5, 0.8333, 0.4967], ["N", 0.5, 0.3333, 0.4967], ["N", 0.6667, 0.6667, 0.4967], ["N", 0.8333, 1.0, 0.4967], ["N", 0.6667, 0.1667, 0.4967], ["N", 0.8333, 0.5, 0.4967], ["N", 0.0, 0.8333, 0.4967], ["N", 1.0, 0.3333, 0.4967], ["Ga", 0.1667, 0.6667, 0.453], ["Ga", 0.3333, 1.0, 0.453], ["Ga", 0.1667, 0.1667, 0.453], ["Ga", 0.3333, 0.5, 0.453], ["Ga", 0.5, 0.8333, 0.453], ["Ga", 0.5, 0.3333, 0.453], ["Ga", 0.6667, 0.6667, 0.453], ["Ga", 0.8333, 1.0, 0.453], ["Ga", 0.6667, 0.1667, 0.453], ["Ga", 0.8333, 0.5, 0.453], ["Ga", 0.0, 0.8333, 0.453], ["Ga", 1.0, 0.3333, 0.453], ["N", 0.0, 0.5, 0.4387], ["N", 0.1667, 0.8333, 0.4387], ["N", 0.0, 0.0, 0.4387], ["N", 0.1667, 0.3333, 0.4387], ["N", 0.3333, 0.6667, 0.4387], ["N", 0.3333, 0.1667, 0.4387], ["N", 0.5, 0.5, 0.4387], ["N", 0.6667, 0.8333, 0.4387], ["N", 0.5, 0.0, 0.4387], ["N", 0.6667, 0.3333, 0.4387], ["N", 0.8333, 0.6667, 0.4387], ["N", 0.8333, 0.1667, 0.4387], ["Ga", 0.0, 0.5, 0.3949], ["Ga", 0.1667, 0.8333, 0.3949], ["Ga", 0.0, 0.0, 0.3949], ["Ga", 0.1667, 0.3333, 0.3949], ["Ga", 0.3333, 0.6667, 0.3949], ["Ga", 0.3333, 0.1667, 0.3949], ["Ga", 0.5, 0.5, 0.3949], ["Ga", 0.6667, 0.8333, 0.3949], ["Ga", 0.5, 0.0, 0.3949], ["Ga", 0.6667, 0.3333, 0.3949], ["Ga", 0.8333, 0.6667, 0.3949], ["Ga", 0.8333, 0.1667, 0.3949], ["N", 0.1667, 0.6667, 0.3806], ["N", 0.3333, 1.0, 0.3806], ["N", 0.1667, 0.1667, 0.3806], ["N", 0.3333, 0.5, 0.3806], ["N", 0.5, 0.8333, 0.3806], ["N", 0.5, 0.3333, 0.3806], ["N", 0.6667, 0.6667, 0.3806], ["N", 0.8333, 1.0, 0.3806], ["N", 0.6667, 0.1667, 0.3806], ["N", 0.8333, 0.5, 0.3806], ["N", 0.0, 0.8333, 0.3806], ["N", 1.0, 0.3333, 0.3806], ["H", 0.3333, 1.0, 0.3578], ["H", 0.1667, 0.1667, 0.3578], ["H", 0.3333, 0.5, 0.3578], ["H", 0.5, 0.8333, 0.3578], ["H", 0.6667, 0.6667, 0.3578], ["H", 0.6667, 0.1667, 0.3578], ["H", 0.8333, 0.5, 0.3578], ["H", 0.0, 0.8333, 0.3578], ["H", 1.0, 0.3333, 0.3578], ["Ga", 0.002, 0.5039, 0.0064], ["Ga", 0.1822, 0.8586, 0.9963], ["Ga", 0.0082, 0.012, 0.9926], ["Ga", 0.1723, 0.3375, 0.9975], ["Ga", 0.3308, 0.6714, 0.0015], ["Ga", 0.3243, 0.1447, 0.9974], ["Ga", 0.4973, 0.4968, 0.9996], ["Ga", 0.6682, 0.833, 0.0014], ["Ga", 0.5083, 0.0034, 0.0028], ["Ga", 0.6616, 0.3309, 0.0004], ["Ga", 0.8357, 0.6727, 0.9994], ["Ga", 0.8379, 0.1698, 0.0048], ["N", 0.1637, 0.6761, 0.014], ["N", 0.3464, 0.0, 0.018], ["N", 0.1698, 0.1712, 0.0129], ["N", 0.3339, 0.5048, 0.014], ["N", 0.504, 0.8339, 0.0152], ["N", 0.4923, 0.326, 0.0128], ["N", 0.6674, 0.6652, 0.0147], ["N", 0.8367, 0.9998, 0.0135], ["N", 0.6719, 0.1722, 0.0168], ["N", 0.8317, 0.5019, 0.0129], ["N", 0.0024, 0.8402, 0.0114], ["N", 0.0081, 0.3395, 0.015], ["Ga", 0.168, 0.6708, 0.0582], ["Ga", 0.3346, 0.0004, 0.0594], ["Ga", 0.1669, 0.1667, 0.0564], ["Ga", 0.3331, 0.4999, 0.0575], ["Ga", 0.5009, 0.834, 0.0585], ["Ga", 0.4969, 0.3307, 0.0569], ["Ga", 0.6664, 0.6661, 0.058], ["Ga", 0.8349, 0.9986, 0.0574], ["Ga", 0.666, 0.1669, 0.0592], ["Ga", 0.8313, 0.5004, 0.0582], ["Ga", 0.0013, 0.8359, 0.0559], ["Ga", 0.0025, 0.3335, 0.0589], ["N", 0.0, 0.5, 0.0724], ["N", 0.1667, 0.8333, 0.0724], ["N", 0.0, 0.0, 0.0724], ["N", 0.1667, 0.3333, 0.0724], ["N", 0.3333, 0.6667, 0.0724], ["N", 0.3333, 0.1667, 0.0724], ["N", 0.5, 0.5, 0.0724], ["N", 0.6667, 0.8333, 0.0724], ["N", 0.5, 0.0, 0.0724], ["N", 0.6667, 0.3333, 0.0724], ["N", 0.8333, 0.6667, 0.0724], ["N", 0.8333, 0.1667, 0.0724], ["Ga", 0.0, 0.5, 0.1161], ["Ga", 0.1667, 0.8333, 0.1161], ["Ga", 0.0, 0.0, 0.1161], ["Ga", 0.1667, 0.3333, 0.1161], ["Ga", 0.3333, 0.6667, 0.1161], ["Ga", 0.3333, 0.1667, 0.1161], ["Ga", 0.5, 0.5, 0.1161], ["Ga", 0.6667, 0.8333, 0.1161], ["Ga", 0.5, 0.0, 0.1161], ["Ga", 0.6667, 0.3333, 0.1161], ["Ga", 0.8333, 0.6667, 0.1161], ["Ga", 0.8333, 0.1667, 0.1161], ["N", 0.1667, 0.6667, 0.1304], ["N", 0.3333, 1.0, 0.1304], ["N", 0.1667, 0.1667, 0.1304], ["N", 0.3333, 0.5, 0.1304], ["N", 0.5, 0.8333, 0.1304], ["N", 0.5, 0.3333, 0.1304], ["N", 0.6667, 0.6667, 0.1304], ["N", 0.8333, 1.0, 0.1304], ["N", 0.6667, 0.1667, 0.1304], ["N", 0.8333, 0.5, 0.1304], ["N", 0.0, 0.8333, 0.1304], ["N", 1.0, 0.3333, 0.1304], ["Ga", 0.1667, 0.6667, 0.1742], ["Ga", 0.3333, 1.0, 0.1742], ["Ga", 0.1667, 0.1667, 0.1742], ["Ga", 0.3333, 0.5, 0.1742], ["Ga", 0.5, 0.8333, 0.1742], ["Ga", 0.5, 0.3333, 0.1742], ["Ga", 0.6667, 0.6667, 0.1742], ["Ga", 0.8333, 1.0, 0.1742], ["Ga", 0.6667, 0.1667, 0.1742], ["Ga", 0.8333, 0.5, 0.1742], ["Ga", 0.0, 0.8333, 0.1742], ["Ga", 1.0, 0.3333, 0.1742], ["N", 0.0, 0.5, 0.1885], ["N", 0.1667, 0.8333, 0.1885], ["N", 0.0, 0.0, 0.1885], ["N", 0.1667, 0.3333, 0.1885], ["N", 0.3333, 0.6667, 0.1885], ["N", 0.3333, 0.1667, 0.1885], ["N", 0.5, 0.5, 0.1885], ["N", 0.6667, 0.8333, 0.1885], ["N", 0.5, 0.0, 0.1885], ["N", 0.6667, 0.3333, 0.1885], ["N", 0.8333, 0.6667, 0.1885], ["N", 0.8333, 0.1667, 0.1885], ["Ga", 0.0, 0.5, 0.2322], ["Ga", 0.1667, 0.8333, 0.2322], ["Ga", 0.0, 0.0, 0.2322], ["Ga", 0.1667, 0.3333, 0.2322], ["Ga", 0.3333, 0.6667, 0.2322], ["Ga", 0.3333, 0.1667, 0.2322], ["Ga", 0.5, 0.5, 0.2322], ["Ga", 0.6667, 0.8333, 0.2322], ["Ga", 0.5, 0.0, 0.2322], ["Ga", 0.6667, 0.3333, 0.2322], ["Ga", 0.8333, 0.6667, 0.2322], ["Ga", 0.8333, 0.1667, 0.2322], ["N", 0.1667, 0.6667, 0.2465], ["N", 0.3333, 1.0, 0.2465], ["N", 0.1667, 0.1667, 0.2465], ["N", 0.3333, 0.5, 0.2465], ["N", 0.5, 0.8333, 0.2465], ["N", 0.5, 0.3333, 0.2465], ["N", 0.6667, 0.6667, 0.2465], ["N", 0.8333, 1.0, 0.2465], ["N", 0.6667, 0.1667, 0.2465], ["N", 0.8333, 0.5, 0.2465], ["N", 0.0, 0.8333, 0.2465], ["N", 1.0, 0.3333, 0.2465], ["H", 0.3333, 1.0, 0.2693], ["H", 0.1667, 0.1667, 0.2693], ["H", 0.3333, 0.5, 0.2693], ["H", 0.5, 0.8333, 0.2693], ["H", 0.6667, 0.6667, 0.2693], ["H", 0.6667, 0.1667, 0.2693], ["H", 0.8333, 0.5, 0.2693], ["H", 0.0, 0.8333, 0.2693], ["H", 1.0, 0.3333, 0.2693], ["O", 0.1571, 0.6606, 0.7134], ["N", 0.2235, 0.526, 0.8445], ["O", 0.9972, 0.3335, 0.811], ["O", 0.4296, 0.9505, 0.668], ["O", 0.4323, 0.9164, 0.9063], ["N", 0.0094, 0.2975, 0.8891], ["Zr", 0.5699, 0.0577, 0.7545], ["Zr", 0.7746, 0.2744, 0.8736], ["O", 0.1982, 0.7173, 0.7918], ["Zr", 0.1847, 0.5206, 0.6933], ["O", 0.4008, 0.051, 0.7716], ["N", 0.2416, 0.0023, 0.9661], ["Zr", 0.159, 0.0365, 0.928], ["O", 0.796, 0.0963, 0.7581], ["N", 0.5099, 0.5125, 0.9577], ["N", 0.413, 0.6356, 0.9111], ["O", 0.7289, 0.536, 0.7882], ["Zr", 0.931, 0.1638, 0.9261], ["O", 0.6228, 0.551, 0.834], ["Zr", 0.0984, 0.5165, 0.8823], ["O", 0.6444, 0.305, 0.6668], ["O", 0.7328, 0.3204, 0.8285], ["O", 0.7182, 0.2717, 0.7695], ["Si", 0.634, 0.602, 0.7998], ["O", 0.2938, 0.2261, 0.7829], ["Zr", 0.4057, 0.643, 0.7616], ["O", 0.6754, 0.6726, 0.9099], ["Zr", 0.2388, 0.0396, 0.7543], ["O", 0.6553, 0.8143, 0.6705], ["O", 0.8407, 0.0146, 0.8973], ["Si", 0.4303, 0.9892, 0.8756], ["O", 0.9334, 0.4689, 0.8594], ["O", 0.3387, 0.2423, 0.917], ["O", 0.1006, 0.0681, 0.883], ["O", 0.4566, 0.9087, 0.848], ["O", 0.9276, 0.9051, 0.845], ["O", 0.6076, 0.0165, 0.7971], ["O", 0.5531, 0.1531, 0.8759], ["O", 0.307, 0.2361, 0.7261], ["Zr", 0.4669, 0.2838, 0.8791], ["Zr", 0.7983, 0.202, 0.8029], ["Si", 0.5354, 0.6382, 0.8867], ["O", 0.5855, 0.2348, 0.7223], ["O", 0.6563, 0.2991, 0.9598], ["O", 0.8925, 0.6805, 0.8693], ["Zr", 0.0816, 0.8773, 0.8645], ["O", 0.7591, 0.1109, 0.8498], ["Si", 0.686, 0.1772, 0.95], ["O", 0.2364, 0.446, 0.7856], ["O", 0.5099, 0.5535, 0.776], ["O", 0.0042, 0.0479, 0.6672], ["O", 0.9572, 0.5585, 0.7668], ["O", 0.6248, 0.493, 0.7215], ["Zr", 0.4823, 0.3244, 0.699], ["Zr", 0.9474, 0.9128, 0.7997], ["O", 0.4774, 0.4498, 0.668], ["O", 0.1362, 0.3287, 0.667], ["Zr", 0.6378, 0.8914, 0.8258], ["Zr", 0.9538, 0.0973, 0.8604], ["O", 0.3172, 0.722, 0.9633], ["Si", 0.9032, 0.0598, 0.7408], ["O", 0.7251, 0.7749, 0.7988], ["O", 0.1614, 0.0162, 0.8193], ["O", 0.0214, 0.5158, 0.6659], ["O", 0.8598, 0.1835, 0.6666], ["O", 0.5393, 0.6891, 0.7217], ["O", 0.7353, 0.1808, 0.9162], ["Si", 0.259, 0.1861, 0.8181], ["O", 0.9881, 0.5465, 0.918], ["Zr", 0.8768, 0.633, 0.9114], ["O", 0.3387, 0.1311, 0.6673], ["Zr", 0.7589, 0.4538, 0.7503], ["O", 0.4613, 0.4673, 0.8841], ["N", 0.0048, 0.2053, 0.7178], ["O", 0.9678, 0.7148, 0.8142], ["O", 0.1616, 0.2533, 0.8299], ["N", 0.0141, 0.0605, 0.9518], ["O", 0.8359, 0.673, 0.6692], ["Si", 0.1608, 0.3991, 0.8187], ["O", 0.8346, 0.1994, 0.9646], ["O", 0.0433, 0.8324, 0.9117], ["O", 0.6392, 0.0397, 0.7087], ["O", 0.8753, 0.6827, 0.7262], ["O", 0.588, 0.7534, 0.861], ["Zr", 0.346, 0.4302, 0.9287], ["O", 0.3965, 0.2512, 0.8382], ["Zr", 0.4682, 0.8133, 0.9361], ["Zr", 0.7942, 0.5254, 0.8366], ["O", 0.1713, 0.737, 0.8627], ["O", 0.8652, 0.4363, 0.7125], ["O", 0.8209, 0.907, 0.724], ["O", 0.3474, 0.6643, 0.6696], ["O", 0.2978, 0.0143, 0.8762], ["Zr", 0.7255, 0.7118, 0.7059], ["O", 0.857, 0.0342, 0.8135], ["O", 0.0734, 0.8481, 0.7677], ["O", 0.5649, 0.0213, 0.9617], ["O", 0.7996, 0.6665, 0.957], ["N", 0.036, 0.0744, 0.7641], ["Zr", 0.515, 0.8361, 0.6986], ["O", 0.1828, 0.3658, 0.9563], ["O", 0.4524, 0.8393, 0.7422], ["O", 0.6911, 0.4172, 0.8826], ["O", 0.2664, 0.4849, 0.7297], ["O", 0.6439, 0.7994, 0.9587], ["Si", 0.6525, 0.6612, 0.9464], ["Zr", 0.2918, 0.7246, 0.83], ["Zr", 0.9851, 0.6474, 0.6965], ["O", 0.2848, 0.9747, 0.7153], ["Si", 0.3004, 0.9754, 0.6802], ["O", 0.1539, 0.8441, 0.6668], ["Zr", 0.1878, 0.2889, 0.7519], ["Si", 0.0488, 0.7031, 0.7839], ["O", 0.4585, 0.7403, 0.8032], ["Zr", 0.7417, 0.2457, 0.6955], ["Si", 0.002, 0.1812, 0.6811]]}, "definitions": "The barrier for holes is the channel's valence edge less the insulator's, and that for electrons is the insulator's conduction edge less the channel's. By our own rule, the glass's valence edge passes over one filled level for every 20 anions, which in oxides usually puts it 0.2 to 0.7 eV under the highest, and with nitrogen can put it further. Its conduction edge passes over up to as many empty levels that are spread over fewer than ten atoms.", "run_times": ["r²SCAN and HSE06 on the channel's crystal (4 atoms): 11 s on 16 vCPUs (Intel Xeon).", "melt, quench and vibrations of the glass with PET-MAD, 6 runs (105 atoms): 953 to 1,936 s each on 4 vCPUs (AMD EPYC, Intel Xeon).", "r²SCAN relaxation of the glass in the DFT code, 6 runs (105 atoms): 197 to 907 s each on 16 vCPUs (AMD EPYC, Intel Xeon).", "levels of the glass in the DFT code, once with HSE06 and twice with dielectric-dependent PBE0, 6 runs (105 atoms): 199 to 550 s each on 16 vCPUs (AMD EPYC, Intel Xeon).", "melt and quench of the insulator on the channel with PET-MAD, 10 runs (284 atoms): 659 to 1,683 s each on 16 vCPUs (AMD EPYC, Intel Xeon).", "r²SCAN relaxation of the stack in the DFT code, 10 runs (374 atoms): 329 to 1,297 s each on 16 vCPUs (Intel Xeon)."]}